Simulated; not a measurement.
{"film": "amorphous In₂O₃", "defect": "one H in an oxygen vacancy", "method": "Plane-wave PAW DFT in VASP 6.6.1, with the potentials In_d, Ga_d_GW, Zn, O and H, at 450 eV, in a periodic amorphous cell of about 72 metal atoms, made self-consistent at the one k-point (¼, ¼, ¼). Each run begins with a rough one in PBEsol, which in a charged cell gives a BRMIX warning, as it starts from neutral atoms. Every run is a single point at a structure that r²SCAN relaxed in our DFT code, in a cell that a learned potential had quenched. A defect's structure is a minimum from a search about one site. It needn't be the lowest there, nor its charge the stable one. The cell has one defect for about 100 O, and a uniform background cancels any charge. Its O are matched to the perfect film's by the least movement, which also names any vacant site, and a distance from the defect is from the nearest of that site and its H. r²SCAN and LAK are meta-GGAs, and HSE06 is a screened hybrid. A quadrupole coupling, as NMR sees it, is C_Q = eQV_zz/h, where V_zz is the largest principal value in size of the electric field gradient at the nucleus, with the atoms at rest and no spin. η is that tensor's asymmetry, from 0 to 1, and near 1 the sign of C_Q means little. Q is 2.85783 for ²H, −25.58 for ¹⁷O, 772 for ¹¹⁵In, 107 for ⁷¹Ga and 122 for ⁶⁷Zn, in mb (Pyykkö, Mol. Phys. 116, 1328, 2018), the last good to 8%. The cores are frozen, so their polarisation is left out. The atoms described are any H, any hydroxyl's O, the nearest metal to any H on metal and, where electrons are trapped, the nearby metal or pair of metals whose spheres gain most s electrons in r²SCAN. Beside an H, those must also match the metals that hold the electrons in our DFT code. If that leaves no O or no metal, the most changed one is added, which is that within 4 Å whose 1s level the defect moves most, up or down. In, Ga and Zn count as bonded to O within 2.65, 2.35 and 2.5 Å, and to H within 2.45, 2.2 and 2.25, and H to O within 1.3.", "film's_making": "The film is modelled by 7 cubic, periodic and stoichiometric cells of 180 atoms, with no surface and no hydrogen of their own. A learned potential cooled each from a melt, at 30 K/ps from 1,900 to 700 K, at no pressure. Most compositions were cooled more slowly, but those like this one then tend to crystallise. 5 more of this film's cells were dropped for beginning to crystallise. r²SCAN relaxed the cells to zero pressure, though a cube keeps a shear stress of about 1 GPa, and aged them: it put a vacancy (neutral, and +2) or a proton at each O, or a hydride beside each metal atom, relaxed, undid that and relaxed again, and kept any form that was over 0.04 eV lower with no O–O or metal–metal bond. A wider search can still find lower ones. A sputtered or ALD film isn't made so, and its structure may differ.", "known_errors": "Against PySCF's r²SCAN with all electrons in 11 small molecules, the gradients at In, Ga and Zn were on average 10 to 12% too small with the usual potentials, and 2 to 4% with semicore ones, which free the next s and p shells. With either they were about 4% too small at O, and 3% too large at H. In four cells of amorphous InGaZnO₄, semicore potentials raised In's by 10%, Ga's by 9% and Zn's by 4%. No value here is corrected for that. In five defects' cells with the usual potentials, a cutoff of 600 eV or four k-points moved an element's in r²SCAN by under 1% on average. No larger cell was tried, and no second code has repeated a film.", "lab_check": "Against seven measured couplings of Zn, Ga and O in crystalline oxides and hydroxides, r²SCAN's median miss was 20%, which misses our bar of 15%, LAK's 20% and HSE06's 18%. r²SCAN's were 20 to 26% too small at three Ga, 43% at the one Zn, and up to 17% too large at three O. With semicore potentials, which we tried afterwards, its median miss was 18%. We found none at In or H, or in a film.", "series": "Quadrupole couplings: single H atoms in oxygen vacancies in amorphous In₂O₃", "cell": {"name": "cell 7, site 91", "atoms_with_no_defect": "In72 O108", "side_Å": 13.59, "film's_density_g/cm³": 6.77}, "charge": "−1", "hydrogen_is": "H on metal", "metals_about_the_vacant_site_in_the_perfect_film": "In4", "atoms_within_4_Å_of_the_defect_or_described_below,_by_their_numbers_in_this_cell,_xyz_in_Å": "the vacant site: 1.97 -1.90 -0.74; H 179: 0.00 0.00 0.00; In 10: -0.53 -1.66 -0.01; In 9: 2.67 -0.79 -2.03; In 6: 1.97 -3.75 -1.72; In 37: 2.95 -2.29 1.08; O 111: 1.09 -1.53 1.74; O 162: -0.22 -3.10 -1.63; O 154: 2.56 -4.28 0.29; O 105: -2.25 -0.92 -1.16; O 89: 0.48 -0.23 -2.77; In 7: -1.59 0.58 -2.58; In 34: 1.40 0.31 2.73; O 158: 1.11 2.78 0.74; O 152: -0.72 2.41 -1.83; O 138: -0.53 1.15 2.84; O 101: 2.79 1.14 -1.24; O 88: -2.44 1.95 0.69; O 104: 3.33 -0.17 1.70; O 103: 1.57 -3.21 -3.86; In 70: 1.46 2.80 -1.37; In 33: -3.47 0.04 0.20; O 107: 4.16 -4.35 -2.08; In 16: -0.77 3.02 1.72; O 77: 4.92 -0.98 -2.51; O 82: -0.63 -3.35 1.25; O 177: 4.97 -2.94 0.96; In 49: -0.22 -2.02 -3.70; O 86: -3.05 -1.15 1.89; O 150: 2.95 -0.23 -4.15; In 52: 4.11 1.27 0.32", "about_this_form": ["A wider search in r²SCAN has since found a lower form at this site and charge.", "In r²SCAN this form's highest filled level lies over the conduction edge or within 0.3 eV of it, so in a larger cell the band may take its electrons.", "Its H is bonded as at charge +1, and metals nearby trap the two further electrons. Except in Ga-rich films with no In, such forms nearly always lie over their site's form at +1 in HSE06, even with the Fermi level at the conduction edge."], "nuclei": [{"nucleus": "²H of atom 179", "is": "an H on metal", "neighbours_(and_how_many_O_each_metal_has)": "In at 1.75 Å (4 O); nearest O at 2.56 and 2.69 Å", "C_Q_MHz": {"r²SCAN": 0.054, "LAK": 0.057, "HSE06": 0.055}, "η": {"r²SCAN": 0.1, "LAK": 0.11, "HSE06": 0.1}}, {"nucleus": "¹⁷O of atom 105", "is": "the most changed O within 4 Å", "neighbours_(and_how_many_O_each_metal_has)": "In at 2.06 Å (5 O), In at 2.17 Å (6 O), In at 2.20 Å (4 O)", "from_the_defect_Å": 2.69, "in_the_perfect_film": "In at 2.05 Å (5 O), In at 2.09 Å (5 O), In at 2.15 Å (6 O)", "moved_from_there_Å": 0.72, "in_the_perfect_film_in_r²SCAN": {"C_Q_MHz": 5.45, "η": 0.83}, "C_Q_MHz": {"r²SCAN": 3.63, "LAK": 3.33, "HSE06": 3.85}, "η": {"r²SCAN": 0.02, "LAK": 0.05, "HSE06": 0.04}}, {"nucleus": "¹¹⁵In of atom 10", "is": "the nearest metal to an H on metal", "neighbours": "O at 2.10, 2.19, 2.20 and 2.39 Å; H at 1.75 Å; nearest metal In at 3.41 Å", "from_the_defect_Å": 1.75, "in_the_perfect_film": "O at 2.05, 2.10, 2.15, 2.17 and 2.25 Å; nearest metal In at 3.34 Å", "moved_from_there_Å": 0.38, "in_the_perfect_film_in_r²SCAN": {"C_Q_MHz": -206, "η": 0.97}, "C_Q_MHz": {"r²SCAN": -442, "LAK": -437, "HSE06": -462}, "η": {"r²SCAN": 0.92, "LAK": 0.91, "HSE06": 0.91}}, {"nucleus": "¹¹⁵In of atom 9", "is": "a metal with a share of the trapped electrons", "neighbours": "O at 2.09, 2.21, 2.30 and 2.38 Å; nearest metal In at 3.06 Å", "from_the_defect_Å": 1.84, "in_the_perfect_film": "O at 2.09, 2.12, 2.16, 2.19, 2.19 and 2.46 Å; nearest metal In at 3.21 Å", "moved_from_there_Å": 0.32, "s_electrons_gained_in_r²SCAN": 0.15, "in_the_perfect_film_in_r²SCAN": {"C_Q_MHz": -100, "η": 0.08}, "C_Q_MHz": {"r²SCAN": -237, "LAK": -257, "HSE06": -253}, "η": {"r²SCAN": 0.6, "LAK": 0.55, "HSE06": 0.57}}, {"nucleus": "¹¹⁵In of atom 6", "is": "a metal with a share of the trapped electrons", "neighbours": "O at 2.16, 2.19, 2.24, 2.28 and 2.30 Å; nearest metal In at 3.06 Å", "from_the_defect_Å": 2.09, "in_the_perfect_film": "O at 2.14, 2.16, 2.18, 2.21, 2.27 and 2.29 Å; nearest metal In at 3.28 Å", "moved_from_there_Å": 0.18, "s_electrons_gained_in_r²SCAN": 0.05, "in_the_perfect_film_in_r²SCAN": {"C_Q_MHz": 192, "η": 0.46}, "C_Q_MHz": {"r²SCAN": 142, "LAK": 142, "HSE06": 151}, "η": {"r²SCAN": 0.62, "LAK": 0.53, "HSE06": 0.58}}], "other_atoms_within_4_Å": {"columns": "the atom (and its neighbours), its distance from the defect in Å, C_Q in MHz in the perfect film in r²SCAN, the same here in r²SCAN, LAK and HSE06, and η here in r²SCAN", "rows": ["In 37 (5 O, was 6 O) 2.11 124 280 271 297 0.89", "O 111 (In4) 2.56 3.07 -3.28 -3.18 -3.39 0.55", "O 162 (In4) 2.65 2.02 -2.58 -2.41 -2.68 0.94", "O 154 (In4) 2.66 1.69 2.79 2.58 2.88 0.57", "O 89 (In4) 2.82 2.25 1.97 1.86 2.01 0.48", "In 7 (6 O) 3.08 -167 170 168 180 0.97", "In 34 (5 O) 3.09 374 349 344 367 0.42", "O 158 (In3) 3.09 3.42 4.01 3.59 4.32 0.87", "O 152 (In4) 3.11 -2.29 -2.36 -2.24 -2.48 0.45", "O 138 (In3) 3.11 5.48 5.94 5.42 6.27 0.16", "O 101 (In3) 3.19 5.55 5.39 4.95 5.75 0.14", "O 88 (In4) 3.20 1.74 -2.04 -1.95 -2.16 0.73", "O 104 (In4) 3.29 2.98 -2.53 -2.46 2.69 0.98", "O 103 (In4) 3.40 -2.15 -1.92 -1.78 -2.05 0.94", "In 70 (6 O) 3.44 151 182 181 192 0.40", "In 33 (5 O) 3.48 -169 -226 -223 -239 0.19", "O 107 (In4) 3.54 2.14 2.31 2.10 2.58 0.60", "In 16 (6 O) 3.56 122 131 129 138 0.95", "O 77 (In3) 3.56 5.07 4.64 4.35 4.83 0.58", "O 82 (In3) 3.58 5.24 5.72 5.26 6.03 0.64", "O 177 (In3, was In4) 3.60 5.37 5.18 4.80 5.51 0.56", "In 49 (6 O) 3.68 260 291 289 304 0.33", "O 86 (In3) 3.77 4.69 4.29 3.96 4.55 0.12", "O 150 (In4) 3.92 1.10 0.84 0.83 0.83 0.65", "In 52 (5 O) 3.98 109 128 126 135 0.86"]}, "run_times": ["r²SCAN ground state, with core levels and field gradients, in VASP, 2 runs (180 atoms): 506 to 790 s each on 16 vCPUs (AMD EPYC, Intel Xeon).", "LAK ground state, with core levels and field gradients, in VASP (180 atoms): 1,027 s on 16 vCPUs (AMD EPYC).", "HSE06 ground state, with core levels and field gradients, in VASP (180 atoms): 3,215 s on 16 vCPUs (AMD EPYC)."]}